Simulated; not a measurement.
{"formula": "TaNi4Zn3", "space_group": "P4/mmm", "property": "plasma frequency and Fermi velocity", "method": {"name": "r²SCAN", "program": "The DFT code and BoltzTraP2 26.3.1", "known_error": "In our tests on 28 metals, its plasma frequencies missed the measured ones by 13% in the median and were mostly too high, most of all in the magnets Fe and FeSn, at 1.7 and 2.6 times the measured."}, "notes": ["BoltzTraP2 interpolated the bands from 507 irreducible k-points. The sums over the Fermi surface are at 300 K, without spin–orbit coupling. The plasma frequency is Drude's, unscreened. All electrons are taken to have one mean free path λ, which isn't calculated. Correlations that make electrons heavier are left out."], "values": {"plasma_frequency_eV": 5.13, "rms_fermi_velocity_1e5_m_per_s": 5.05, "resistivity_times_mean_free_path_1e-16_ohm_m2": 10.2, "lowest_plasma_frequency_eV": 5.03, "highest_plasma_frequency_eV": 5.32, "resistivity_times_mean_free_path_along_best_axis_1e-16_ohm_m2": 10.0, "resistivity_times_mean_free_path_along_worst_axis_1e-16_ohm_m2": 10.5}, "structure": {"cell": {"a": 2.75, "c": 12.889}, "sites": [["Ta", "1a", 0, 0, 0], ["Ni", "2h", 0.5, 0.5, 0.142], ["Ni", "2h", 0.5, 0.5, 0.3813], ["Zn", "1b", 0, 0, 0.5], ["Zn", "2g", 0, 0, 0.2621]], "relaxed_in": "r²SCAN", "starting_structure": "a calculated one from the Alexandria database"}, "ground_state": {"method": "r²SCAN", "program": "dft", "energy_above_hull_meV_per_atom": 38, "magnetic_order": "none"}, "notes_on_the_results": {"notes": ["The plasma frequency is 5.03 eV in the ab plane and 5.32 along c, with a root mean square of 5.13. On their own k-mesh, these sums have 0.48 states per eV and atom at the Fermi level.", "The resistivity times λ is 10.0 × 10⁻¹⁶ Ω m² in the ab plane and 10.5 along c, with a harmonic mean of 10.2."]}, "run_times": {"this_property": ["r²SCAN single point with band energies, 2 runs (8 atoms, 484 k-points): 15 s (bands at 98 k-points) and 18 s (bands at 220 k-points) on 4 vCPUs (AMD EPYC).", "r²SCAN single point with band energies, 3 runs (8 atoms, 484 k-points): from 10 s (bands at 507 k-points) to 14 s (bands at 320 k-points) on 16 vCPUs (AMD EPYC), summing to 35 s.", "BoltzTraP2, band interpolation and Boltzmann transport, 3 runs (8 atoms, 9 bands): from 8 s (98 irreducible k-points) to 13 s (507 irreducible k-points) on 4 vCPUs (AMD EPYC), summing to 31 s.", "Together these used 14 vCPU-minutes."]}}